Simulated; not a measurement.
{"formula": "OsO(PO4)", "space_group": "C2/c", "property": "refractive index and optical absorption", "method": {"name": "r²SCAN by independent particles, moved to HSE06's gap, without excitons, local fields, phonons or spin–orbit coupling", "program": "dft", "known_error": "We have no test on magnets, and in our tests on 54 other crystals with direct gaps over 1.2 eV, it missed the refractive index measured below the gap by 3% on average."}, "notes": ["Spin–orbit coupling, which is left out, may change the gap and this spectrum.", "The onsets share the error of HSE06's gap. In our one test on a magnet of a 4d or 5d metal HSE06's gap was about 2 eV wider than the measured one, and in 44 magnetic insulators of 3d metals it missed by 0.7 eV on average.", "The remaining notes are on the crystal's structure and ground state.", "With spin–orbit coupling a gap in r²SCAN is usually too narrow, so it needn't be nearer the real one than the gap without.", "The magnetic orders were compared without spin–orbit coupling, which is strong on Os, and can change which is lowest.", "r²SCAN can choose the wrong magnetic order, or give one to a crystal that really has none."], "caution": "Some of these results are doubtful; see the notes after them.", "structure": {"cell": {"a": 6.697, "b": 8.058, "c": 7.122, "beta": 116.26}, "sites": [["Os", "4a", 0, 0, 0], ["P", "4e", 0, 0.329, 0.25], ["O", "4e", 0, 0.9328, 0.25], ["O", "8f", 0.0912, 0.2228, 0.1254], ["O", "8f", 0.1851, 0.4411, 0.4032]], "relaxed_in": "r²SCAN", "starting_structure": "a calculated one from the Open Quantum Materials Database"}, "values": {"refractive_index_at_long_wavelengths": 2.57, "electronic_permittivity": 7.02, "refractive_index_at_589_nm": 3.49, "refractive_index_at_589_nm_by_polarisation": {"perpendicular to the bc plane": 2.45, "along b": 2.47, "along c": 5.54}, "birefringence_at_long_wavelengths": 1.343, "birefringence_at_589_nm": 3.089, "abbe_number": null, "onset_of_direct_absorption_at_1_per_μm_eV": 1.98, "onset_above_band_gap_eV": 0.08, "onset_of_direct_absorption_at_10_per_μm_eV": 2.12, "direct_absorption_at_589_nm_per_μm": 9.5, "efficiency_of_an_ideal_solar_cell_0.5_μm_thick_by_direct_absorption_percent": 21.9}, "ground_state": {"method": "r²SCAN", "program": "dft", "energy_above_hull_meV_per_atom": 0, "magnetic_order": "antiferromagnetic"}, "notes_on_the_results": {"notes": ["Every transition is moved up by 1.24 eV, which makes the least direct gap 1.98 eV, as in HSE06. The band gap in HSE06 is 1.90 eV, and without phonons nothing is absorbed between the two.", "The transition across r²SCAN's least direct gap is weak: its Kane energy 2|p|²/m is 0.20 eV, as a mean over polarisations. The first transition at that point whose mean Kane energy is 1 eV or more lies 0.54 eV higher.", "Some polarisation reaches 1 per μm at 1.98 eV, and at 2.07 eV all of them do, a spread of 0.09 eV. The first polarisation lies at 9° from c and the last along b, 90° apart.", "Up to 9 eV, the mean ε₂, smoothed by 0.1 eV, has 5 peaks, of which the lowest in energy and the most prominent are 20 at 2.7 eV, 3.5 at 5.4 eV, 2.7 at 7.1 eV and 2.4 at 8.1 eV.", "Light of 589 nm lies above the direct gap, so the index there is the real part of a complex one, which we haven't tested and which can change fast with the wavelength. The mean index rises by 0.8100 from 656 to 486 nm, for an Abbe number of 3.1, which doesn't count, since the crystal absorbs at or near those wavelengths.", "The mean indices, the absorption, its onsets and the efficiency are from n and k averaged over the three principal polarisations, whose permittivities are the eigenvalues of the complex tensor. The electronic permittivity is the mean of those eigenvalues in the static limit, and so needn't be the mean index squared. At 589 nm the three polarisations have indices of 2.45, 2.47 and 5.54, and coefficients 4πk/λ of 2.8, 2.2 and 24 per μm. The onsets that are given for single polarisations are for linear ones, which needn't be these. Where the polarisations differ much, a real film or powder can be far from their mean, depending on its grains' size and orientation.", "Sunlight (AM1.5G) offers 16.9 mA/cm² above the band gap of 1.90 eV, of which a film 500 nm thick on a mirror, with no reflection at its front, absorbs 14.9 by direct transitions. With only the radiative loss of a perfect absorber with that gap, a film's efficiency would be 21.9%. That is as uncertain as the absorption near the edge.", "The shift exceeds the gap that it corrects, so the strength of the absorption near the edge is uncertain. Where that absorption is strong, the index is uncertain too, even at long wavelengths. In a magnet one shift for all transitions is crude, and those within an ion's own shell, which colour many such crystals, are missing. If p, d or f levels of Os form a band edge, spin–orbit coupling mixes them, which can brighten a weak or forbidden transition, though not one that parity forbids, and can shrink the spread between polarisations.", "The remaining notes are on the crystal's structure and ground state.", "Without a U, the gap in r²SCAN of a compound with moments on an open d shell can be several times too narrow."]}, "run_times": {"this_property": ["HSE06 single point with band energies (28 atoms, 3×3×3 k-mesh, bands at 8 k-points, spin-polarised): 82 s on 16 vCPUs (Intel Xeon).", "r²SCAN single point with independent-particle optics (28 atoms, 120 k-points, 60-point k-mesh for the optics, 200 bands, k·p interpolation between the k-points, spin-polarised): 1.7 min on 16 vCPUs (Intel Xeon).", "r²SCAN single point with independent-particle optics (28 atoms, 120 k-points, 1 k-point for the optics, 56 empty bands, spin-polarised): 34 s on 16 vCPUs (Intel Xeon).", "Together these used 58 vCPU-minutes."]}}